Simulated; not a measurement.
{"formula": "Nb2RuPtSn2", "space_group": "I-42d", "property": "refractive index and optical absorption", "method": {"name": "r²SCAN by independent particles, moved to HSE06's gap, without excitons, local fields, phonons or spin–orbit coupling", "program": "dft", "known_error": "In our tests on 54 crystals with direct gaps over 1.2 eV, it missed the refractive index measured below the gap by 3% on average, while Abbe numbers were about a quarter too high, and absorption near the edge was often only half the measured."}, "notes": ["If p, d or f levels of Pt form a band edge, spin–orbit coupling mixes them, which can brighten a weak or forbidden transition, though not one that parity forbids, and can shrink the spread between polarisations.", "The onsets share the error of HSE06's gap. In our tests on 13 compounds of Ru, Rh or Os without moments, to which it gave under 2.3 eV, HSE06's gap was always wider than the measured one, by 0.35 eV on average.", "The remaining notes are on the crystal's structure and ground state.", "In an intermetallic compound, boride, carbide or silicide of a transition metal, the gap in r²SCAN can be too wide as well as too narrow."], "structure": {"cell": {"a": 6.215, "c": 12.394}, "sites": [["Nb", "8d", 0.241, 0.25, 0.125], ["Ru", "4a", 0, 0, 0], ["Pt", "4b", 0, 0, 0.5], ["Sn", "8d", 0.7531, 0.25, 0.125]], "relaxed_in": "r²SCAN", "starting_structure": "a calculated one from the Open Quantum Materials Database"}, "values": {"refractive_index_at_long_wavelengths": 4.4, "electronic_permittivity": 19.4, "refractive_index_at_589_nm": 6.63, "refractive_index_at_589_nm_by_polarisation": {"across c": 6.71, "along c": 6.45}, "birefringence_at_long_wavelengths": 0.007, "birefringence_at_589_nm": 0.268, "abbe_number": null, "onset_of_direct_absorption_at_1_per_μm_eV": 1.61, "onset_above_band_gap_eV": 0.46, "onset_of_direct_absorption_at_10_per_μm_eV": 1.9, "direct_absorption_at_589_nm_per_μm": 29, "efficiency_of_an_ideal_solar_cell_0.5_μm_thick_by_direct_absorption_percent": 20.4}, "ground_state": {"method": "r²SCAN", "program": "dft", "energy_above_hull_meV_per_atom": 0, "magnetic_order": "none"}, "notes_on_the_results": {"notes": ["Every transition is moved up by 0.44 eV, which makes the least direct gap 1.23 eV, as in HSE06. The band gap in HSE06 is 1.15 eV, and without phonons nothing is absorbed between the two.", "The transition across r²SCAN's least direct gap, at Γ, is weak: its Kane energy 2|p|²/m is 0.09 eV, as a mean over polarisations (0.00 across c and 0.26 along c). The first transition at that point whose mean Kane energy is 1 eV or more lies 0.47 eV higher.", "Direct absorption that is under 1 per μm, but can still matter in a thick piece, begins at the least direct gap of 1.23 eV.", "Some polarisation reaches 1 per μm at 1.56 eV, and at 1.69 eV all of them do, a spread of 0.12 eV. By axis, it is first reached at 1.69 eV across c and 1.56 eV along c.", "Up to 8 eV, the mean ε₂, smoothed, has peaks of 35 at 2.4 eV and 19 at 4.8 eV.", "Light of 589 nm lies above the direct gap, so the index there is the real part of a complex one, which we haven't tested and which can change fast with the wavelength. The mean index doesn't rise from 656 nm to 486, where it is 6.17 and 4.92, so it has no Abbe number.", "Sunlight (AM1.5G) offers 42.6 mA/cm² above the band gap of 1.15 eV, of which a film 500 nm thick on a mirror, with no reflection at its front, absorbs 26.3 by direct transitions. With only the radiative loss of a perfect absorber with that gap, a film's efficiency would be 20.4%."]}, "run_times": {"this_property": ["HSE06 single point with band energies (12 atoms, 75 k-points, bands at 5 k-points): 67 s on 16 vCPUs (AMD EPYC).", "r²SCAN single point with independent-particle optics, 2 runs (12 atoms, 147 k-points): 32 s (1 k-point for the optics, 58 empty bands) and 8.9 min (87 empty bands) on 4 vCPUs (AMD EPYC).", "Together these used 56 vCPU-minutes."]}}